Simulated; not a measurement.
{"formula": "CsCaYI6", "space_group": "P-31c", "property": "relaxed structure and formation energy", "method": {"name": "r²SCAN+rVV10", "program": "our DFT code"}, "notes": ["A learned potential took the relaxation's first steps, and DFT finished it. No distortion of lower symmetry was looked for, except any that an order of spins or orbitals brings, so the crystal may be unstable against one.", "The values with spin–orbit coupling rest on a further run, with no atom moved. All the others leave it out. In our tests on six compounds, our DFT code and VASP differed by 0.01 eV per atom on average in the coupling's effect on the formation energy.", "The hull is built from a list of measured and predicted phases of these elements, in the same method. Most of those were relaxed by a learned potential and then loosely by DFT, which in a few left the potential's cell as it was.", "In our tests the cohesive energies of 22 transition metals missed by 0.4 eV per atom on average, and a compound carries its elements' errors in proportion.", "The formation energy is relative to bcc Cs, fcc Ca, hcp Y (ferromagnetic in r²SCAN+rVV10, unlike the real metal; the moments lower that metal by about 40 meV per Y atom) and solid I₂.", "Our list of phases has no other structure of this formula, so none was compared.", "The gap of a halide in r²SCAN+rVV10 is typically 25 to 35% too narrow, by our tests.", "With spin–orbit coupling a gap in r²SCAN+rVV10 is usually too narrow, so it needn't be nearer the real one than the gap without."], "caution": "Some of these results are doubtful; see the notes after them.", "structure": {"cell": {"a": 7.975, "c": 16.08}, "sites": [["Cs", "2b", 0, 0, 0], ["Ca", "2c", "1/3", "2/3", 0.25], ["Y", "2d", "2/3", "1/3", 0.25], ["I", "12i", 0.0082, 0.3835, 0.6381]], "relaxed_in": "r²SCAN+rVV10", "before_relaxation": {"source": "a calculated one from the Alexandria database", "space_group": "P-31c", "cell": {"a": 8.037, "c": 17.234}, "sites": [["Cs", "2b", 0, 0, 0], ["Ca", "2c", "1/3", "2/3", 0.25], ["Y", "2d", "2/3", "1/3", 0.25], ["I", "12i", 0.0095, 0.3788, 0.6458]]}}, "values": {"formation_energy_eV_per_atom": -1.715, "energy_above_hull_meV_per_atom": 39, "cohesive_energy_eV_per_atom": 3.5, "band_gap_eV": 3.95, "gap_is_direct": false, "least_direct_gap_eV": 3.98, "density_g_per_cm3": 3.84, "volume_Å3_per_atom": 49.21, "magnetic_order": "none", "formation_energy_with_spin_orbit_eV_per_atom": -1.697, "band_gap_with_spin_orbit_eV": 3.66, "least_direct_gap_with_spin_orbit_eV": 3.7, "dimensions_of_bonding": 3, "is_polar": false, "nearest_neighbours_Å": {"Y–I": 3.03, "Ca–I": 3.12, "Cs–I": 3.75}, "neighbours": {"Cs": "6 I at 3.75 Å [CsI₆ octahedron]", "Ca": "6 I at 3.12 Å [CaI₆ octahedron, angles 82 to 100°]", "Y": "6 I at 3.03 Å [YI₆ octahedron, angles 85 to 100°]", "I": "1 Y at 3.03 Å, 1 Ca at 3.12 Å and 1 Cs at 3.75 Å"}, "lowest_mixture_of_other_formulas": [{"formula": "CsCaI3", "space_group": "Pnma", "share_of_atoms": 0.556, "formation_energy_eV_per_atom": -1.859, "structure_is_from": "the Materials Project"}, {"formula": "YI3", "space_group": "R-3", "share_of_atoms": 0.444, "formation_energy_eV_per_atom": -1.624, "structure_is_from": "the Materials Project"}], "energy_above_that_mixture_meV_per_atom": 39}, "notes_on_the_results": {"notes": ["Through its 6 I, Ca shares edges with 3 Y. Through its 6 I, Y shares edges with 3 Ca. That count leaves out Cs.", "No moments survive from a start with parallel spins.", "The band gap is indirect, from a point near k = (0.4, 0, 0) to a point near k = (0.27, 0.2, 0.33). At their nearest, the two edges' k-points lie 0.21 Å⁻¹ apart. The least direct gap lies at a point near k = (0.33, 0, 0). Here k is in the reciprocal axes of the conventional cell.", "Its band edges weren't searched for again with spin–orbit coupling, so its gap with that may be too wide."], "on_the_method": {"known_error": "On compounds with a large volume per atom in our tests, it missed measured formation enthalpies by 0.06 eV per atom and volumes by 1.7% on average. Its competing phases and elements may have used any of our builds. Put on one zero, their energies agreed within 0.13 meV per atom in nine of ten, but about one magnetic run in fifty ended in another state."}}, "run_times": {"relaxation_and_ground_state": ["The learned potential PET-MAD, first guess at the structure, which DFT may not use (18 atoms): 14 s on 4 vCPUs (AMD EPYC).", "Our DFT code, r²SCAN+rVV10 single point, 2 runs (18 atoms, 12 k-points): 14 s and 66 s (spin-polarised) on 4 vCPUs (Intel Xeon).", "Our DFT code, r²SCAN+rVV10 relaxation, 3 runs (18 atoms): from 11 s (12 k-points, 2 steps) to 24 s (12 k-points, 8 steps) on 16 vCPUs (Intel Xeon), summing to 57 s.", "Our DFT code, r²SCAN+rVV10 single point with band energies, 2 runs (18 atoms, 12 k-points): 21 s (bands at 31 k-points) and 22 s (bands at 30 k-points) on 16 vCPUs (Intel Xeon).", "Our DFT code, r²SCAN+rVV10+SOC single point with band energies (18 atoms, 12 k-points, bands at 9 k-points): 26 s on 16 vCPUs (Intel Xeon).", "Together these used 40 vCPU-minutes."]}}